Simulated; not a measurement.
{"material": "amorphous Al₀.₉Hf₀.₁O₁.₃₃N₀.₁₅ on GaN", "family": "amorphous insulators on GaN and silicon carbide", "design": {"channel": "GaN", "host": "Al", "guest": "Hf", "share": 0.1, "nitrogen": 0.1}, "what": "one cell of amorphous Al₀.₉Hf₀.₁O₁.₃₃N₀.₁₅", "formula": "Al45Hf5N7O67", "method": "Quenched from the melt with the learned potential PET-MAD, which also gave the vibrations, and relaxed with its cell in r²SCAN (our DFT code). The gap with vibrations is from one snapshot, so its difference from the gap at rest is noisy. A gap is at Γ. It passes over one filled level for every 20 anions, and up to as many empty ones that are spread over fewer than ten atoms. The optical permittivity is from r²SCAN in VASP.", "check_against_measurements": {"summary": "Barriers for holes were compared with 18 photoemission values from three groups, mostly of simple oxides on GaN. A change of insulator within one group's values was 0.63 eV off, against 1.03 eV for predicting no change, but among the metal oxides alone it was hardly better than predicting no change. Barriers for electrons failed the same check (1.6 eV off, no better than no change), and oxynitrides, the interface's own dipole and the other properties are unchecked.", "properties": {"barrier for holes": {"bar": "missed, with an error in a change of 0.63 eV, where 0.5 was allowed and predicting no change gives 1.03", "least_change_taken_as_resolved": "0.65 eV"}}, "failed": {"barrier for electrons": "an error in a change of 1.63 eV, against a bar of 0.50 and 1.60 for predicting no change"}}, "known_limit": "Against 12 measured cases on GaN and SiC, ten of this method's conduction edges were within about 0.8 eV, as often high as low. MgO's was about 3 eV too low, and that of an oxide of Al and Ti 1.5 eV too high. So a change in the barrier for electrons between insulators was no better than predicting none.", "caveats": ["By our own rule, a cell is partly crystallised if its cations' strongest Bragg peak is over half a perfect crystal's. Glassy ones have 0.15 to 0.4 of it, and some lie between.", "The hybrid's gaps of these glasses can miss those of real films by about 2 eV either way. Silica's is 9.9 eV against a measured 8.9 (Afanas'ev and Stesmans, 2000), and MgO's barriers on GaN are 2.3 eV for holes and 0.1 for electrons, against a measured 1.2 and 2.8 (Supardan and colleagues, 2019)."], "quench_ps": 14.4, "partly_crystallised": false, "gap_ev": {"r2scan": 4.182, "hse06": 5.224, "dielectric_dependent_pbe0": 6.656, "dielectric_dependent_pbe0_with_vibrations": 6.238}, "cations": {"Al": {"anions_around": 4.489, "median_bond_angstrom": 1.826}, "Hf": {"anions_around": 6.8, "median_bond_angstrom": 2.15}}, "largest_force_left_ev_angstrom": 0.045, "structure_from_learned_potential": {"lattice_angstrom": [[11.232, 0.0, 0.0], [0.0, 11.232, 0.0], [0.0, 0.0, 11.232]], "sites_fractional": [["O", 0.8658, 0.194, 0.1839], ["O", 0.6872, 0.5289, 0.2783], ["O", 0.0384, 0.2213, 0.4011], ["O", 0.6844, 0.1255, 0.0087], ["Al", 0.4274, 0.1477, 0.6243], ["O", 0.4747, 0.4942, 0.2343], ["Al", 0.0683, 0.3656, 0.6506], ["O", 0.6804, 0.9671, 0.4377], ["Al", 0.8758, 0.7743, 0.151], ["O", 0.8337, 0.8912, 0.6307], ["O", 0.7313, 0.2002, 0.4003], ["O", 0.2644, 0.5796, 0.6585], ["Al", 0.8814, 0.0351, 0.6898], ["N", 0.9439, 0.4329, 0.7371], ["Al", 0.0623, 0.9926, 0.9136], ["O", 0.4243, 0.1134, 0.0065], ["Al", 0.6077, 0.4185, 0.9038], ["Al", 0.7922, 0.0503, 0.9174], ["Al", 0.1881, 0.2177, 0.771], ["Al", 0.4132, 0.0845, 0.8562], ["Al", 0.2282, 0.0671, 0.1709], ["Hf", 0.9704, 0.6994, 0.3942], ["Al", 0.056, 0.4556, 0.8781], ["Al", 0.0534, 0.3757, 0.3682], ["O", 0.1544, 0.6586, 0.1261], ["Al", 0.0848, 0.1105, 0.5205], ["Al", 0.6252, 0.2895, 0.4754], ["O", 0.9883, 0.9594, 0.7795], ["Al", 0.3087, 0.8971, 0.6688], ["O", 0.1546, 0.5783, 0.8834], ["O", 0.1978, 0.7921, 0.7343], ["Al", 0.5526, 0.0437, 0.0669], ["O", 0.0885, 0.3578, 0.9966], ["O", 0.7312, 0.9066, 0.8827], ["Hf", 0.7219, 0.7773, 0.7415], ["O", 0.8003, 0.9146, 0.1644], ["Al", 0.0169, 0.5608, 0.1363], ["Al", 0.8847, 0.2074, 0.3464], ["O", 0.4081, 0.9981, 0.5713], ["O", 0.4772, 0.4881, 0.904], ["O", 0.0442, 0.6591, 0.5878], ["O", 0.6904, 0.4228, 0.5119], ["Al", 0.3193, 0.0399, 0.4225], ["Al", 0.8429, 0.939, 0.4697], ["N", 0.5734, 0.7884, 0.3064], ["O", 0.8677, 0.5801, 0.4874], ["O", 0.7854, 0.7224, 0.025], ["O", 0.5654, 0.2237, 0.5985], ["O", 0.9199, 0.713, 0.7799], ["O", 0.278, 0.4719, 0.096], ["O", 0.1036, 0.4297, 0.5131], ["Al", 0.2451, 0.5984, 0.0114], ["Al", 0.7832, 0.4857, 0.3954], ["O", 0.3347, 0.1772, 0.751], ["O", 0.5992, 0.7184, 0.8616], ["N", 0.9379, 0.0591, 0.999], ["O", 0.9317, 0.068, 0.5478], ["O", 0.912, 0.6346, 0.2255], ["N", 0.6787, 0.3618, 0.773], ["Hf", 0.5272, 0.8632, 0.478], ["O", 0.3299, 0.1896, 0.4976], ["Al", 0.5464, 0.6431, 0.233], ["Al", 0.8384, 0.3171, 0.8055], ["Al", 0.3438, 0.8672, 0.9662], ["O", 0.8891, 0.3746, 0.3611], ["Al", 0.6431, 0.7936, 0.998], ["O", 0.8216, 0.8101, 0.3657], ["N", 0.3423, 0.7015, 0.9286], ["Al", 0.0506, 0.9475, 0.335], ["O", 0.159, 0.1974, 0.1158], ["O", 0.1624, 0.3706, 0.7771], ["O", 0.3849, 0.7759, 0.5804], ["O", 0.1696, 0.9753, 0.6209], ["N", 0.7999, 0.1474, 0.7694], ["O", 0.5138, 0.5413, 0.6374], ["O", 0.1215, 0.1392, 0.8847], ["Hf", 0.2922, 0.5548, 0.2708], ["O", 0.3297, 0.1261, 0.2774], ["Al", 0.3984, 0.6173, 0.581], ["Al", 0.4904, 0.6355, 0.9417], ["Al", 0.4295, 0.8521, 0.2165], ["Al", 0.1274, 0.8336, 0.1169], ["O", 0.0974, 0.211, 0.6403], ["O", 0.961, 0.5507, 0.9869], ["O", 0.2538, 0.3635, 0.2992], ["Al", 0.1801, 0.3528, 0.1323], ["Al", 0.9168, 0.6944, 0.9383], ["O", 0.3804, 0.6982, 0.2226], ["Al", 0.9119, 0.0382, 0.1597], ["O", 0.0786, 0.0002, 0.1816], ["O", 0.0659, 0.4338, 0.2166], ["Al", 0.6964, 0.8964, 0.2902], ["O", 0.1635, 0.0269, 0.4061], ["O", 0.7516, 0.6002, 0.6911], ["O", 0.5128, 0.2615, 0.3685], ["Al", 0.6476, 0.2004, 0.734], ["Al", 0.2495, 0.6589, 0.792], ["O", 0.683, 0.4082, 0.0351], ["Al", 0.6198, 0.1688, 0.2912], ["O", 0.8743, 0.2875, 0.9575], ["N", 0.506, 0.8854, 0.0523], ["Al", 0.6514, 0.4856, 0.6549], ["O", 0.9093, 0.0315, 0.3327], ["O", 0.2854, 0.9102, 0.1497], ["Hf", 0.0471, 0.84, 0.6554], ["O", 0.9894, 0.7951, 0.0372], ["Al", 0.9073, 0.5832, 0.6572], ["O", 0.3942, 0.9197, 0.36], ["O", 0.615, 0.8004, 0.6142], ["O", 0.5397, 0.1, 0.7717], ["Al", 0.6102, 0.4311, 0.1799], ["O", 0.3312, 0.5606, 0.4495], ["O", 0.5995, 0.0346, 0.2222], ["Al", 0.7605, 0.2591, 0.0727], ["Al", 0.3541, 0.2598, 0.3567], ["O", 0.6467, 0.2786, 0.1886], ["O", 0.5718, 0.6534, 0.0769], ["O", 0.1314, 0.6114, 0.3713], ["Al", 0.0259, 0.2101, 0.9992], ["O", 0.0078, 0.8629, 0.4751], ["O", 0.043, 0.8106, 0.2588], ["O", 0.3611, 0.9403, 0.8202], ["O", 0.1762, 0.8999, 0.9694], ["Al", 0.1772, 0.5719, 0.5214]]}, "structure_after_r2scan": {"lattice_angstrom": [[11.076, 0.091, -0.043], [0.091, 11.357, 0.027], [-0.043, 0.027, 11.256]], "sites_fractional": [["O", 0.8652, 0.1949, 0.1843], ["O", 0.688, 0.5241, 0.2791], ["O", 0.0426, 0.2197, 0.4017], ["O", 0.6825, 0.1253, 0.0089], ["Al", 0.4291, 0.1443, 0.6248], ["O", 0.4733, 0.4956, 0.2326], ["Al", 0.0699, 0.3648, 0.6494], ["O", 0.6764, 0.9708, 0.4379], ["Al", 0.8835, 0.7799, 0.1473], ["O", 0.8348, 0.8936, 0.6315], ["O", 0.7316, 0.2027, 0.4], ["O", 0.2643, 0.5815, 0.6571], ["Al", 0.8825, 0.0356, 0.6909], ["N", 0.9444, 0.4325, 0.7374], ["Al", 0.0637, 0.9928, 0.9154], ["O", 0.4244, 0.1155, 0.0024], ["Al", 0.6064, 0.4163, 0.9034], ["Al", 0.7904, 0.0506, 0.9167], ["Al", 0.1866, 0.2158, 0.7724], ["Al", 0.4157, 0.082, 0.8541], ["Al", 0.2211, 0.0671, 0.1807], ["Hf", 0.9652, 0.7007, 0.3941], ["Al", 0.0584, 0.4542, 0.8759], ["Al", 0.0638, 0.3726, 0.3657], ["O", 0.1564, 0.6566, 0.1283], ["Al", 0.0877, 0.1097, 0.5212], ["Al", 0.6243, 0.291, 0.476], ["O", 0.9913, 0.9581, 0.7807], ["Al", 0.3117, 0.8957, 0.6664], ["O", 0.1576, 0.5748, 0.881], ["O", 0.2003, 0.7921, 0.7344], ["Al", 0.5502, 0.0437, 0.0679], ["O", 0.0883, 0.3542, 0.9921], ["O", 0.7282, 0.9097, 0.8813], ["Hf", 0.7243, 0.7779, 0.7431], ["O", 0.801, 0.9154, 0.1648], ["Al", 0.0144, 0.5623, 0.1372], ["Al", 0.8869, 0.2096, 0.3463], ["O", 0.4121, 0.9964, 0.571], ["O", 0.4765, 0.491, 0.9031], ["O", 0.043, 0.6598, 0.5881], ["O", 0.6935, 0.4202, 0.5139], ["Al", 0.3202, 0.0386, 0.4235], ["Al", 0.8415, 0.9436, 0.4708], ["N", 0.5752, 0.7877, 0.3044], ["O", 0.8652, 0.5807, 0.4868], ["O", 0.7895, 0.7291, 0.0225], ["O", 0.5639, 0.2255, 0.598], ["O", 0.9212, 0.7139, 0.7792], ["O", 0.2761, 0.4688, 0.0967], ["O", 0.1053, 0.4296, 0.5134], ["Al", 0.2461, 0.5962, 0.0112], ["Al", 0.7855, 0.4822, 0.3971], ["O", 0.3331, 0.1715, 0.7491], ["O", 0.5983, 0.7215, 0.8619], ["N", 0.9368, 0.0589, 0.9992], ["O", 0.9335, 0.066, 0.5489], ["O", 0.9089, 0.6395, 0.2237], ["N", 0.6785, 0.3616, 0.7726], ["Hf", 0.5306, 0.8622, 0.477], ["O", 0.3266, 0.1855, 0.4995], ["Al", 0.548, 0.643, 0.2323], ["Al", 0.8401, 0.3159, 0.8063], ["Al", 0.3487, 0.8642, 0.958], ["O", 0.8939, 0.3736, 0.3624], ["Al", 0.6426, 0.796, 0.9981], ["O", 0.8192, 0.8153, 0.3716], ["N", 0.342, 0.7005, 0.9288], ["Al", 0.0481, 0.9459, 0.335], ["O", 0.1541, 0.1978, 0.1208], ["O", 0.1661, 0.3684, 0.7754], ["O", 0.3861, 0.7759, 0.5788], ["O", 0.1713, 0.9744, 0.6193], ["N", 0.8017, 0.1488, 0.7701], ["O", 0.5144, 0.5408, 0.6346], ["O", 0.1199, 0.1386, 0.8856], ["Hf", 0.2898, 0.5573, 0.2692], ["O", 0.329, 0.1273, 0.28], ["Al", 0.3981, 0.6188, 0.5788], ["Al", 0.4935, 0.6355, 0.9415], ["Al", 0.4263, 0.8514, 0.2186], ["Al", 0.132, 0.8354, 0.1187], ["O", 0.0955, 0.2105, 0.6406], ["O", 0.9637, 0.5529, 0.9862], ["O", 0.2444, 0.3638, 0.3078], ["Al", 0.1756, 0.3524, 0.1286], ["Al", 0.9209, 0.696, 0.9367], ["O", 0.3796, 0.6983, 0.223], ["Al", 0.9091, 0.0403, 0.1598], ["O", 0.0727, 0.0019, 0.1834], ["O", 0.0612, 0.4334, 0.2123], ["Al", 0.6959, 0.8984, 0.2895], ["O", 0.1629, 0.0242, 0.4044], ["O", 0.7521, 0.5999, 0.6937], ["O", 0.5093, 0.263, 0.3701], ["Al", 0.6477, 0.202, 0.7331], ["Al", 0.2507, 0.658, 0.7911], ["O", 0.6807, 0.406, 0.0363], ["Al", 0.6169, 0.1687, 0.2929], ["O", 0.872, 0.2858, 0.9587], ["N", 0.5016, 0.8868, 0.0526], ["Al", 0.654, 0.4857, 0.655], ["O", 0.906, 0.0331, 0.3346], ["O", 0.2769, 0.911, 0.1663], ["Hf", 0.0475, 0.8411, 0.6534], ["O", 0.997, 0.7959, 0.032], ["Al", 0.9081, 0.5831, 0.657], ["O", 0.3961, 0.9203, 0.3612], ["O", 0.6193, 0.7947, 0.6118], ["O", 0.5422, 0.0993, 0.7683], ["Al", 0.609, 0.4285, 0.1817], ["O", 0.3305, 0.5638, 0.4478], ["O", 0.6, 0.0361, 0.2223], ["Al", 0.7569, 0.257, 0.0731], ["Al", 0.3487, 0.2583, 0.3608], ["O", 0.6408, 0.2759, 0.1878], ["O", 0.5743, 0.6558, 0.0766], ["O", 0.127, 0.6105, 0.3696], ["Al", 0.0235, 0.209, 0.0003], ["O", 0.0121, 0.8611, 0.4732], ["O", 0.0353, 0.8125, 0.2545], ["O", 0.3674, 0.9381, 0.816], ["O", 0.1844, 0.9042, 0.9723], ["Al", 0.1757, 0.5711, 0.5198]]}, "run_times": ["r²SCAN and HSE06 on the channel's crystal in our DFT code (4 atoms): 11 s on 16 vCPUs (Intel Xeon).", "melt, quench and vibrations of the glass with PET-MAD, 6 runs (124 atoms): 1,663 to 3,257 s each on 4 vCPUs (AMD EPYC, Intel Xeon).", "r²SCAN relaxation of the glass in our DFT code, 6 runs (124 atoms): 115 to 425 s each on 16 vCPUs (AMD EPYC, Intel Xeon).", "levels of the glass in our DFT code, once with HSE06 and twice with dielectric-dependent PBE0, 6 runs (124 atoms): 215 to 1,347 s each on 16 vCPUs (AMD EPYC, Intel Xeon).", "melt and quench of the insulator on the channel with PET-MAD, 10 runs (303 atoms): 1,576 to 2,410 s each on 16 vCPUs (AMD EPYC).", "r²SCAN relaxation of the stack in our DFT code, 10 runs (393 atoms): 357 to 1,080 s each on 16 vCPUs (AMD EPYC, Intel Xeon)."]}